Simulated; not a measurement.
{"formula": "SrHgSiS4", "space_group": "Ama2", "property": "Bader charges", "method": {"name": "r²SCAN+rVV10, with Bader's analysis of the density", "program": "our DFT code", "known_error": "In our tests on over 100 crystals, our DFT code's and VASP's mean charges of an element differed by 0.01 e in the median, and by about 0.3 e at most, in perchlorates, where our DFT code's match a calculation with all the electrons."}, "notes": ["Sites are numbered by element in the order of the structure's list, and are given only where an element's atoms differ by 0.05 e or more.", "A Bader charge is not an oxidation state: in a salt it's usually smaller, and in an alloy it also counts how the atoms share the space.", "Our own script averages the atoms' charges, and gives any maximum of the density on a bond between two like atoms of a non-metal or metalloid to those atoms.", "The values leave out spin–orbit coupling.", "The remaining notes are on the crystal's structure and ground state.", "The gap in r²SCAN+rVV10 is typically 20 to 30% too narrow, by our tests."], "structure": {"cell": {"a": 10.273, "b": 10.185, "c": 6.376}, "sites": [["Sr", "4a", 0, 0, 0], ["Hg", "4b", 0.25, 0.1717, 0.4449], ["Si", "4b", 0.25, 0.2846, 0.9836], ["S", "4b", 0.25, 0.1023, 0.8097], ["S", "4b", 0.25, 0.4338, 0.7549], ["S", "8c", 0.0828, 0.2776, 0.1825]], "relaxed_in": "r²SCAN+rVV10", "starting_structure": "a calculated one, made by putting other elements into a structure from the Materials Project or the Crystallography Open Database and relaxing it with the learned potential PET-OMat"}, "values": {"mean_charges_e": {"Sr": 1.59, "Hg": 0.62, "Si": 2.69, "S": -1.22}, "charges_of_unlike_sites_e": {"S1": -1.13, "S2": -1.3, "S3": -1.23}, "mean_basin_volumes_Å3": {"Sr": 19.2, "Hg": 23.4, "Si": 5.6, "S": 29.5}}, "ground_state": {"method": "r²SCAN+rVV10", "program": "our DFT code", "energy_above_hull_meV_per_atom": 0, "magnetic_order": "none"}, "run_times": {"this_property": ["Our DFT code, r²SCAN+rVV10 single point with Bader charges (14 atoms, 108 k-points): 41 s on 4 vCPUs (Intel Xeon)."]}}